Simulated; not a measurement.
{"step": "CN* → C* + N*", "face": "Ir(211)", "about": "Part of a network of reactions for the thermal atomic layer deposition of Ir on itself. The slab was cut from the crystal at rev-vdW-DF2's lattice (a = 3.859 Å), and is 8.5 Å thick, with its lowest 50% of atoms held. It has (111) terraces three atoms wide, between (100) steps. In rev-vdW-DF2's tests of this slab with Cl, CO and an adatom, a finer k-mesh than the energies' moved an energy of adsorption by up to 0.008 eV (0.4%), a wider cell (where the site was the same) by 0.009 eV (0.5%), and more held layers by 0.02 eV (1.2%), where the percentages are of those energies' mean size.", "method": "Plane-wave PAW DFT in our DFT code. rev-vdW-DF2 made the structures and vibrations, from starts that learned potentials proposed, and r²SCAN+rVV10, optB88-vdW and RPBE are single points on those structures. optB88-vdW is close kin to rev-vdW-DF2, so their agreement shows little, and RPBE has no dispersion, so it binds large fragments too weakly. A star marks what is adsorbed. Each fragment is alone in its cell on a clean face, where a film that grows is crowded and rough. Energies are electronic, with no zero-point energy unless they say so. The slab is Ir72, with its lowest 36 atoms held, in a cell of 1.09 nm² by 22.5 Å, with a dipole correction. Its k-mesh is 2×2 shifted for structures and 3×3 shifted for energies, which are extrapolated from a Gaussian smearing of 0.2 eV. Each energy had a search for lower electronic states. rev-vdW-DF2's also tested for a magnet, and the other methods have spin only where it found one. Wavenumbers are with the slab held still, so by the reduced mass the stretch of a bond to one of its atoms is too low, by up to about half where that atom is much the lighter. Reactants and products are each at their lowest found, and apart, from runs that aren't among those timed here. Atoms count as bonded within 1.22 times the sum of their covalent radii plus 0.1 Å, and hollows of different stacking aren't told apart.", "search": "The learned potential PET-MAD began 18 scans and 40 guesses with the bonds half made, and refined the lowest, which it also tried at 24 other places. Another learned potential climbed from 32 copies of the lowest tops. DFT tried 2 of the lowest paths, and a lower one may exist. Moves between sites and conformers are taken to be faster than the step. One calculator jumped between all these structures, which is the likely cause of any warning on its trajectory's energy.", "known_errors": ["Against 15 barriers of small molecules on Ru, Rh, Ir and NiAl, derived from measurements (three are those of functionals that match molecular beams, one of them RPBE), the mean absolute error was 0.41 eV (46% of the mean size) in rev-vdW-DF2, 0.50 (55%) in r²SCAN+rVV10, 0.35 (39%) in optB88-vdW and 0.16 (18%) in RPBE. On average rev-vdW-DF2 put the 7 from the gas 0.56 eV (77%) too low, the 5 splittings on the surface 0.29 eV (31%) too low and the 3 recombinations 0.28 eV (22%) too high. In rev-vdW-DF2, 29 differences between them of over 0.2 eV (0.87 on average) were 58% off, and 86% had the right sign. So rev-vdW-DF2 missed our pass mark (0.2 eV and 25%, with differences under 50% off and 85% right in sign). RPBE met it. Trends between faces are barely tested. No measured case had a halogen, a precursor or a large ligand, or was on Mo or a silicide.", "A random 162 steps were searched again on PET-MAD alone, about three times as hard and from another seed. In rev-vdW-DF2 its top was over 0.1 eV lower (about 14% of a typical barrier) in 24, and that much higher in 11. Only 10 of the lower ones were converged saddles that lead to the products, and those were at most 0.5 eV lower.", "As a test of the program alone, VASP made r²SCAN+rVV10 single points on the same structures for 1099 steps of smaller fragments without spin. Its barriers differed from our DFT code's by a mean 0.004 eV (0.6% of their mean size), and by at most 0.03."], "outcome": "The top is a saddle that was converged on DFT's forces, with a negative curvature along its mode. DFT relaxations from its two sides gave the structures before and after it. Those could stop at 0.05 eV/Å, so either may be a shelf and no true minimum.", "top_above_the_reactants_eV": {"rev-vdW-DF2": 1.18, "r²SCAN+rVV10": 1.2, "optB88-vdW": 1.16, "RPBE": 1.14, "range": "0.06 eV, 5% of their mean size (0.04 eV without RPBE)"}, "reaction_energy_eV": {"rev-vdW-DF2": -0.1, "r²SCAN+rVV10": -0.18, "optB88-vdW": -0.16, "RPBE": -0.27, "range": "0.17 eV, 96% of their mean size (0.08 eV without RPBE)", "signs": "agree"}, "rates": {"about": "By transition-state theory, at kT/h over the highest in free energy of the top and the two sides, with no tunnelling, diffusion or count of equivalent paths. Where two fragments meet, a constant is per site, and is to be multiplied by both coverages. The adsorbate's atoms vibrate harmonically on a rigid slab, with imaginary modes and those under 50 cm⁻¹ raised to that, which understates the entropy of what is loosely bound.", "°C": [200, 300, 400], "forward": {"rev-vdW-DF2_zero_point_change_to_the_top_eV": -0.04, "rev-vdW-DF2_prefactor_over_the_top_at_300_°C_per_s": "7.0e+12", "log10_rate_constant_per_s": {"rev-vdW-DF2": [0.7, 2.8, 4.4], "r²SCAN+rVV10": [0.5, 2.7, 4.2], "optB88-vdW": [0.9, 3.0, 4.5], "RPBE": [1.1, 3.2, 4.7], "range": [0.6, 0.5, 0.5], "range_without_RPBE": [0.4, 0.3, 0.3]}}, "backward": {"rev-vdW-DF2_zero_point_change_to_the_top_eV": -0.03, "rev-vdW-DF2_prefactor_over_the_top_at_300_°C_per_s": "6.1e+12", "log10_rate_constant_per_s": {"rev-vdW-DF2": [-0.5, 1.8, 3.5], "r²SCAN+rVV10": [-1.7, 0.9, 2.7], "optB88-vdW": [-1.0, 1.5, 3.2], "RPBE": [-1.9, 0.7, 2.5], "range": [1.4, 1.1, 1.0], "range_without_RPBE": [1.2, 0.9, 0.8]}}}, "in_rev-vdW-DF2": {"apart": {"CN*": "C to 3 Ir; N to 2 Ir", "C*": "C to 3 Ir", "N*": "N to 2 Ir"}, "along_the_path": {"before": {"eV_against_the_top_on_the_structures_mesh": -1.16, "parting_C1–N2_Å": 1.34, "bonded": "C to 3 Ir; N to 2 Ir"}, "top": {"eV_against_the_top_on_the_structures_mesh": 0.0, "parting_C1–N2_Å": 2.09, "bonded": "C to 3 Ir; N to 2 Ir"}, "after": {"eV_against_the_top_on_the_structures_mesh": -0.39, "parting_C1–N2_Å": 2.97, "bonded": "C to 3 Ir; N to 2 Ir"}}, "at_the_top": {"bonds_to_the_slab_Å": {"C1–Ir(s)": [1.96, 1.99, 1.99], "N2–Ir(s)": [1.89, 1.89]}, "bader_charge_e": -1.01, "bader_charges_e": {"C1": -0.35, "N2": -0.66}, "work_function_eV": {"clean": 5.53, "with_it": 5.64}, "d_band_centre_of_the_bonded_atoms_when_clean_eV": -2.1, "largest_move_of_a_slab_atom_Å": 0.16, "wavenumbers_cm-1": "371i 443 478 504 508 580", "structure_Å": "C1 0.00 0.00 0.01; N2 -1.15 -1.41 1.02; Ir(s) -1.35 0.61 -1.32; Ir(s) 0.86 -1.20 -1.32; Ir(s) 1.18 1.45 -0.57; Ir(s) -2.79 -1.14 0.12; Ir(s) -0.56 -2.96 0.12"}}, "run_times": ["a search for a fragment's poses with the learned potential PET-MAD (74 atoms): 147 s on 16 vCPUs (AMD EPYC).", "a search for a step's saddles with the learned potential PET-MAD (74 atoms): 599 s on 16 vCPUs (Intel Xeon).", "rev-vdW-DF2 search for a saddle and its ends in our DFT code, with the learned potential PET-MAD choosing the steps (74 atoms): 482 s on 16 vCPUs (AMD EPYC).", "rev-vdW-DF2 relaxation of a slab in our DFT code (72 atoms): 37 s on 16 vCPUs (AMD EPYC).", "rev-vdW-DF2 single point on a slab in our DFT code, with a search for lower electronic states, 3 runs (72 to 74 atoms): 26 to 342 s each on 16 vCPUs (AMD EPYC).", "r²SCAN+rVV10 single point on a slab in our DFT code, with a search for lower electronic states, 2 runs (72 to 74 atoms): 165 to 257 s each on 16 vCPUs (AMD EPYC, Intel Xeon).", "optB88-vdW single point on a slab in our DFT code, with a search for lower electronic states, 2 runs (72 to 74 atoms): 40 to 184 s each on 16 vCPUs (AMD EPYC, Intel Xeon).", "RPBE single point on a slab in our DFT code, with a search for lower electronic states, 2 runs (72 to 74 atoms): 47 to 65 s each on 16 vCPUs (AMD EPYC, Intel Xeon).", "searches for saddles and their ends with a learned potential, and not DFT (74 atoms): 17 s on one shared H100.", "rev-vdW-DF2 force constants of an adsorbate by finite differences in our DFT code (74 atoms): 204 s on 16 vCPUs (AMD EPYC)."]}